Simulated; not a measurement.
{"formula": "LaB3O6", "space_group": "C2/c", "property": "point defect", "of": {"defect": "Cl on O's site", "site": ["O", "8f", 0.2012, 0.4162, 0.4957]}, "method": {"name": "HSE06 supercell at one k-point, with the atoms held where r²SCAN left them after a search in PBEsol, and corrected for its size", "program": "VASP 6.6.1, with our DFT code for the band gap and the permittivities, and pydefect 0.10.1 for the correction", "known_error": "Twenty donors' levels were 0.13 eV from measured ones on average, but the eight deeper than 0.1 eV were 0.3 off and the worst 1.2."}, "notes": ["Only the nearest neighbours are listed, so longer bonds may be left out.", "The remaining notes are on the crystal's structure and ground state.", "The gap in r²SCAN is typically 20 to 30% too narrow, by our tests."], "caution": "Some of these results are doubtful; see the notes after them.", "values": {"host_band_gap_eV": 7.39, "stable_charges": [1, -1], "transition_levels": [{"charges": "+1/-1", "above_valence_band_eV": 4.92, "below_conduction_band_eV": 2.48}]}, "structure": {"cell": {"a": 9.943, "b": 8.177, "c": 6.515, "beta": 127.09}, "sites": [["La", "4e", 0, 0.1994, 0.25], ["B", "4e", 0, 0.7784, 0.25], ["B", "8f", 0.2264, 0.4304, 0.08], ["O", "8f", 0.1029, 0.3123, 0.9893], ["O", "8f", 0.1062, 0.1142, 0.7163], ["O", "8f", 0.2012, 0.4162, 0.4957]], "relaxed_in": "r²SCAN", "starting_structure": "a measured one from the Crystallography Open Database"}, "ground_state": {"method": "r²SCAN", "program": "our DFT code", "energy_above_hull_meV_per_atom": 7, "magnetic_order": "none"}, "notes_on_the_results": {"notes": ["Charges from +1 to −1 were calculated, in a supercell of 80 atoms whose images lie 9.9 Å apart. There, at one mean-value k-point, away from Γ, VASP relaxed 13 defect structures with PBEsol, and then, with r²SCAN, the best at each charge that the defect held. A relaxation stops, often at its first step in the second functional, once it is predicted to gain under 4 meV more in the first or 8 meV in the second, and that gain is counted. One that runs out of steps may have up to 50 meV left. The size correction (after Kumagai and Oba) uses a static permittivity of 8.1 to 9.5 by axis. Of three sites it is on the one that is lowest at a charge of +1, by 1.31 and 1.58 eV in PBEsol. Its other charges were started only there, and on another site its levels may differ.", "VASP then ran HSE06 on three of the defect's structures and on the perfect cell, with the atoms held. Those are the states that were stable in r²SCAN or might become so, and the hybrid hasn't tested any other charge. The valence-band top is the perfect cell's highest level, moved by r²SCAN's step from its k-point to the true top, and the gap of 7.4 eV is HSE06's by our DFT code.", "As the Fermi level rises through the gap, the defect's charge goes from +1 to −1. (+1/−1) lies 4.92 eV above the valence-band top and 2.48 eV below the conduction-band bottom. It takes more than one electron at once (negative U), and there the charge 0 lies 0.79 eV higher.", "Counting from the valence-band top, the study from r²SCAN's energies, in the same gap, has (+1/−1) at 4.90 eV.", "At a charge of +1, it has 1 B at 1.95 Å and 1 La at 2.70 Å, where O had 1 B at 1.33 Å and 1 La at 2.42 Å, and lies 0.3 Å off the site, and one B atom has moved 0.8 Å away from the defect's site. At a charge of −1, it has 2 La at 2.62 to 2.79 Å, 5 O at 2.68 to 3.09 Å and 2 B at 2.80 to 3.17 Å, where O had 2 B at 1.33 to 2.87 Å, 5 O at 2.34 to 2.97 Å and 2 La at 2.42 to 2.55 Å, and one B atom has moved 2.0 Å away from the defect's site.", "Much of the conduction-band bottom lies on La, whose 4f levels r²SCAN misplaces, so the defect's levels are less sure than usual.", "HSE06 often makes so wide a gap too narrow, by a few tenths of an eV or, in the widest, by over 2 eV, so levels may lie further from one edge or both than is given, and one just inside the true gap may be missed.", "Another form of this crystal is 5 meV per atom lower, so this one may be unstable to a distortion that this supercell can't hold."]}, "run_times": {"this_property": ["Our DFT code, r²SCAN single point (20 atoms, 48 k-points): 12 s on 4 vCPUs (AMD EPYC).", "Our DFT code, HSE06 single point with band energies (20 atoms, 3×3×3 k-mesh, bands at 2 k-points): 50 s on 16 vCPUs (AMD EPYC).", "Our DFT code, r²SCAN single point with band energies (20 atoms, 100 k-points, bands at 4 k-points): 13 s on 4 vCPUs (AMD EPYC).", "Our DFT code, r²SCAN DFPT Γ-point phonons, permittivity and Born charges with their ground state (20 atoms, 48 k-points, further k-points of its own for the field's response): 25 s on 16 vCPUs (AMD EPYC).", "pydefect, finite-size charge corrections, 14 runs: 2 to 4 s each on 4 vCPUs (AMD EPYC), summing to 35 s.", "Its runs, timed or not, include those on the perfect crystal, and the semilocal search for the defect's structures."]}}